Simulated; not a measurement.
{"series": "Core levels of the products of the adsorption of the methylchlorosilanes on bare monoclinic ZrO₂(-111)", "what_changes": "the number of Cl", "about": "These values are gathered from the members' own records, and the series may have further members that aren't given here. A pair of members is compared in the methods that have both. The methods disagree on it if two put it in opposite orders, each by more than any stated margin, and it's otherwise too close to tell if one is within that margin. Signs are counted likewise. A percentage is null where the mean size is within the margin. Agreement between methods doesn't show that they're right.", "quantities": [{"quantity": "Si 2p3/2 binding energy from the clean face's vacuum level, in eV", "methods_and_checks": ["Plane-wave PAW DFT in VASP 6.6.1, as the difference of total energies with and without a core hole, corrected on a surface for the hole's periodic images. Each functional takes the same structure, which r²SCAN+rVV10 in our DFT code relaxed, mostly from a learned potential's proposal. Each element's binding energies are tied to one measured line, so the functionals' agreement on their size shows little, and it's their changes between members that test them. The runs have a frozen core, and on our test molecules r²SCAN's 2p shifts of Al, Si, P and S were on average 6 to 7% larger than all-electron PySCF's, by up to 0.6 eV, and some metals' were off by as large a share or more. A small shift whose initial- and final-state parts nearly cancel can be off by a larger one. A member with unlike atoms of an element gives the sort that its note names. Unless the quantity names an element, that atom can be of another element from one member to the next, as the one that binds comes first. Outside metals each face has its own zero, its vacuum level, so a change of binding energy between faces includes that of their potentials, and spectra wouldn't show it as it stands. Members can differ in their site and coverage, and their own records have the known errors."], "members": [{"member": "SiMe3Cl", "note": "2p3/2 of Si in C3H9Si, bonded to 3 C, and to O of the surface; its sort is unchecked against measurements", "r²SCAN": 105.87, "HSE06": 105.92, "PBEsol": 105.82}, {"member": "SiMe2Cl2", "note": "2p3/2 of Si in C2H6ClSi, bonded to 2 C and Cl, and to O of the surface; its sort is unchecked against measurements", "r²SCAN": 106.99, "HSE06": 107.08, "PBEsol": 106.89}, {"member": "SiMeCl3", "note": "2p3/2 of Si in CH3Cl2Si, bonded to C and 2 Cl, and to O of the surface; its sort is unchecked against measurements", "r²SCAN": 108.03, "HSE06": 108.14, "PBEsol": 107.87}, {"member": "SiCl4", "note": "2p3/2 of Si in Cl3Si, bonded to 3 Cl, and to O of the surface; its sort is unchecked against measurements", "r²SCAN": 108.79, "HSE06": 108.91, "PBEsol": 108.55}], "agreement": {"margin": 0.1, "all methods": {"on_each_member's_sign": {"agree": 4, "disagree": 0}, "on_each_pair's_order": {"agree": 6, "disagree": 0}}, "HSE06 against r²SCAN": {"on_each_member's_sign": {"agree": 4, "disagree": 0}, "on_each_pair's_order": {"agree": 6, "disagree": 0}, "mean_difference": 0.0925, "mean_absolute_difference_as_percent_of_the_mean_size": 0.1, "mean_absolute_difference_in_changes_between_members_as_percent_of_their_mean_size": 2.3}, "PBEsol against r²SCAN": {"on_each_member's_sign": {"agree": 4, "disagree": 0}, "on_each_pair's_order": {"agree": 6, "disagree": 0}, "mean_difference": -0.138, "mean_absolute_difference_as_percent_of_the_mean_size": 0.1, "mean_absolute_difference_in_changes_between_members_as_percent_of_their_mean_size": 6.4}}}, {"quantity": "shift of the named atom's line from the free molecule's, in eV", "methods_and_checks": ["Plane-wave PAW DFT in VASP 6.6.1, as the difference of total energies with and without a core hole, corrected on a surface for the hole's periodic images. Each functional takes the same structure, which r²SCAN+rVV10 in our DFT code relaxed, mostly from a learned potential's proposal. Each element's binding energies are tied to one measured line, so the functionals' agreement on their size shows little, and it's their changes between members that test them. The runs have a frozen core, and on our test molecules r²SCAN's 2p shifts of Al, Si, P and S were on average 6 to 7% larger than all-electron PySCF's, by up to 0.6 eV, and some metals' were off by as large a share or more. A small shift whose initial- and final-state parts nearly cancel can be off by a larger one. A member with unlike atoms of an element gives the sort that its note names. Unless the quantity names an element, that atom can be of another element from one member to the next, as the one that binds comes first. Outside metals each face has its own zero, its vacuum level, so a change of binding energy between faces includes that of their potentials, and spectra wouldn't show it as it stands. Members can differ in their site and coverage, and their own records have the known errors."], "members": [{"member": "SiMe3Cl", "note": "2p3/2 of Si in C3H9Si, bonded to 3 C, and to O of the surface; counted from free SiMe3Cl's Si bonded to 3 C and Cl; its sort is unchecked against measurements", "r²SCAN": -1.04, "HSE06": -1.02, "PBEsol": -1.07}, {"member": "SiMe2Cl2", "note": "2p3/2 of Si in C2H6ClSi, bonded to 2 C and Cl, and to O of the surface; counted from free SiMe2Cl2's Si bonded to 2 C and 2 Cl; its sort is unchecked against measurements", "r²SCAN": -1.07, "HSE06": -1.04, "PBEsol": -1.09}, {"member": "SiMeCl3", "note": "2p3/2 of Si in CH3Cl2Si, bonded to C and 2 Cl, and to O of the surface; counted from free SiMeCl3's Si bonded to C and 3 Cl; its sort is unchecked against measurements", "r²SCAN": -1.13, "HSE06": -1.08, "PBEsol": -1.14}, {"member": "SiCl4", "note": "2p3/2 of Si in Cl3Si, bonded to 3 Cl, and to O of the surface; counted from free SiCl4's Si bonded to 4 Cl; its sort is unchecked against measurements", "r²SCAN": -1.41, "HSE06": -1.37, "PBEsol": -1.43}], "agreement": {"margin": 0.1, "all methods": {"on_each_member's_sign": {"agree": 4, "disagree": 0}, "on_each_pair's_order": {"agree": 3, "disagree": 0, "too_close_to_tell": 3}}, "HSE06 against r²SCAN": {"on_each_member's_sign": {"agree": 4, "disagree": 0}, "on_each_pair's_order": {"agree": 3, "disagree": 0, "too_close_to_tell": 3}, "mean_difference": 0.035, "mean_absolute_difference_as_percent_of_the_mean_size": 3.0, "mean_absolute_difference_in_changes_between_members_as_percent_of_their_mean_size": 8.5}, "PBEsol against r²SCAN": {"on_each_member's_sign": {"agree": 4, "disagree": 0}, "on_each_pair's_order": {"agree": 3, "disagree": 0, "too_close_to_tell": 3}, "mean_difference": -0.02, "mean_absolute_difference_as_percent_of_the_mean_size": 1.7, "mean_absolute_difference_in_changes_between_members_as_percent_of_their_mean_size": 5.1}}}, {"quantity": "Cl 2p3/2 binding energy from the clean face's vacuum level, in eV", "methods_and_checks": ["Plane-wave PAW DFT in VASP 6.6.1, as the difference of total energies with and without a core hole, corrected on a surface for the hole's periodic images. Each functional takes the same structure, which r²SCAN+rVV10 in our DFT code relaxed, mostly from a learned potential's proposal. Each element's binding energies are tied to one measured line, so the functionals' agreement on their size shows little, and it's their changes between members that test them. The runs have a frozen core, and on our test molecules r²SCAN's 2p shifts of Al, Si, P and S were on average 6 to 7% larger than all-electron PySCF's, by up to 0.6 eV, and some metals' were off by as large a share or more. A small shift whose initial- and final-state parts nearly cancel can be off by a larger one. A member with unlike atoms of an element gives the sort that its note names. Unless the quantity names an element, that atom can be of another element from one member to the next, as the one that binds comes first. Outside metals each face has its own zero, its vacuum level, so a change of binding energy between faces includes that of their potentials, and spectra wouldn't show it as it stands. Members can differ in their site and coverage, and their own records have the known errors."], "members": [{"member": "SiMe3Cl", "note": "2p3/2 of Cl, bonded to 2 Zr of the surface; its sort is unchecked against measurements", "r²SCAN": 203.14, "HSE06": 203.15, "PBEsol": 203.22}, {"member": "SiMe2Cl2", "note": "2p3/2 of Cl, bonded to 2 Zr of the surface; its sort is unchecked against measurements", "r²SCAN": 203.35, "HSE06": 203.37, "PBEsol": 203.42}, {"member": "SiMeCl3", "note": "2p3/2 of Cl, bonded to 2 Zr of the surface; its sort is unchecked against measurements", "r²SCAN": 203.34, "HSE06": 203.36, "PBEsol": 203.41}, {"member": "SiCl4", "note": "2p3/2 of Cl, bonded to 2 Zr of the surface; its sort is unchecked against measurements", "r²SCAN": 203.27, "HSE06": 203.28, "PBEsol": 203.34}], "agreement": {"margin": 0.1, "all methods": {"on_each_member's_sign": {"agree": 4, "disagree": 0}, "on_each_pair's_order": {"agree": 3, "disagree": 0, "too_close_to_tell": 3}}, "HSE06 against r²SCAN": {"on_each_member's_sign": {"agree": 4, "disagree": 0}, "on_each_pair's_order": {"agree": 3, "disagree": 0, "too_close_to_tell": 3}, "mean_difference": 0.015, "mean_absolute_difference_as_percent_of_the_mean_size": 0.0, "mean_absolute_difference_in_changes_between_members_as_percent_of_their_mean_size": 5.7}, "PBEsol against r²SCAN": {"on_each_member's_sign": {"agree": 4, "disagree": 0}, "on_each_pair's_order": {"agree": 3, "disagree": 0, "too_close_to_tell": 3}, "mean_difference": 0.0725, "mean_absolute_difference_as_percent_of_the_mean_size": 0.0, "mean_absolute_difference_in_changes_between_members_as_percent_of_their_mean_size": 4.3}}}, {"quantity": "C 1s binding energy from the clean face's vacuum level, in eV", "methods_and_checks": ["Plane-wave PAW DFT in VASP 6.6.1, as the difference of total energies with and without a core hole, corrected on a surface for the hole's periodic images. Each functional takes the same structure, which r²SCAN+rVV10 in our DFT code relaxed, mostly from a learned potential's proposal. Each element's binding energies are tied to one measured line, so the functionals' agreement on their size shows little, and it's their changes between members that test them. The runs have a frozen core, and on our test molecules r²SCAN's 2p shifts of Al, Si, P and S were on average 6 to 7% larger than all-electron PySCF's, by up to 0.6 eV, and some metals' were off by as large a share or more. A small shift whose initial- and final-state parts nearly cancel can be off by a larger one. A member with unlike atoms of an element gives the sort that its note names. Unless the quantity names an element, that atom can be of another element from one member to the next, as the one that binds comes first. Outside metals each face has its own zero, its vacuum level, so a change of binding energy between faces includes that of their potentials, and spectra wouldn't show it as it stands. Members can differ in their site and coverage, and their own records have the known errors."], "members": [{"member": "SiMe3Cl", "note": "1s of C in C3H9Si, bonded to 3 H and Si; its sort is unchecked against measurements", "r²SCAN": 289.38, "HSE06": 289.43, "PBEsol": 289.39}, {"member": "SiMe2Cl2", "note": "1s of C in C2H6ClSi, bonded to 3 H and Si; its sort is unchecked against measurements", "r²SCAN": 289.59, "HSE06": 289.65, "PBEsol": 289.62}, {"member": "SiMeCl3", "note": "1s of C in CH3Cl2Si, bonded to 3 H and Si; its sort is unchecked against measurements", "r²SCAN": 289.95, "HSE06": 290.03, "PBEsol": 289.99}], "agreement": {"margin": 0.1, "all methods": {"on_each_member's_sign": {"agree": 3, "disagree": 0}, "on_each_pair's_order": {"agree": 3, "disagree": 0}}, "HSE06 against r²SCAN": {"on_each_member's_sign": {"agree": 3, "disagree": 0}, "on_each_pair's_order": {"agree": 3, "disagree": 0}, "mean_difference": 0.0633, "mean_absolute_difference_as_percent_of_the_mean_size": 0.0, "mean_absolute_difference_in_changes_between_members_as_percent_of_their_mean_size": 5.3}, "PBEsol against r²SCAN": {"on_each_member's_sign": {"agree": 3, "disagree": 0}, "on_each_pair's_order": {"agree": 3, "disagree": 0}, "mean_difference": 0.0267, "mean_absolute_difference_as_percent_of_the_mean_size": 0.0, "mean_absolute_difference_in_changes_between_members_as_percent_of_their_mean_size": 5.3}}}, {"quantity": "shift from the substrate's own line, of a surface atom that the species has changed, in eV", "methods_and_checks": ["Plane-wave PAW DFT in VASP 6.6.1, as the difference of total energies with and without a core hole, corrected on a surface for the hole's periodic images. Each functional takes the same structure, which r²SCAN+rVV10 in our DFT code relaxed, mostly from a learned potential's proposal. Each element's binding energies are tied to one measured line, so the functionals' agreement on their size shows little, and it's their changes between members that test them. The runs have a frozen core, and on our test molecules r²SCAN's 2p shifts of Al, Si, P and S were on average 6 to 7% larger than all-electron PySCF's, by up to 0.6 eV, and some metals' were off by as large a share or more. A small shift whose initial- and final-state parts nearly cancel can be off by a larger one. A member with unlike atoms of an element gives the sort that its note names. Unless the quantity names an element, that atom can be of another element from one member to the next, as the one that binds comes first. Outside metals each face has its own zero, its vacuum level, so a change of binding energy between faces includes that of their potentials, and spectra wouldn't show it as it stands. Members can differ in their site and coverage, and their own records have the known errors."], "members": [{"member": "SiMe3Cl", "note": "3d5/2 of surface Zr bonded to 6 O, and to Cl of the species; its sort is unchecked against measurements", "r²SCAN": -0.04, "HSE06": -0.05, "PBEsol": -0.05}, {"member": "SiMe2Cl2", "note": "3d5/2 of surface Zr bonded to 6 O, and to Cl of the species; its sort is unchecked against measurements", "r²SCAN": 0.08, "HSE06": 0.08, "PBEsol": 0.07}, {"member": "SiMeCl3", "note": "3d5/2 of surface Zr bonded to 6 O, and to Cl of the species; its sort is unchecked against measurements", "r²SCAN": 0.08, "HSE06": 0.08, "PBEsol": 0.07}, {"member": "SiCl4", "note": "3d5/2 of surface Zr bonded to 6 O, and to Cl of the species; its sort is unchecked against measurements", "r²SCAN": 0.07, "HSE06": 0.07, "PBEsol": 0.05}], "agreement": {"margin": 0.1, "all methods": {"on_each_member's_sign": {"agree": 0, "disagree": 0, "too_close_to_tell": 4}, "on_each_pair's_order": {"agree": 2, "disagree": 0, "too_close_to_tell": 4}}, "HSE06 against r²SCAN": {"on_each_member's_sign": {"agree": 0, "disagree": 0, "too_close_to_tell": 4}, "on_each_pair's_order": {"agree": 3, "disagree": 0, "too_close_to_tell": 3}, "mean_difference": -0.0025, "mean_absolute_difference_as_percent_of_the_mean_size": null, "mean_absolute_difference_in_changes_between_members_as_percent_of_their_mean_size": null}, "PBEsol against r²SCAN": {"on_each_member's_sign": {"agree": 0, "disagree": 0, "too_close_to_tell": 4}, "on_each_pair's_order": {"agree": 2, "disagree": 0, "too_close_to_tell": 4}, "mean_difference": -0.0125, "mean_absolute_difference_as_percent_of_the_mean_size": null, "mean_absolute_difference_in_changes_between_members_as_percent_of_their_mean_size": null}}}]}